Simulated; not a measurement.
{"formula": "MoO(AsF6)F3", "space_group": "P2_1/c", "property": "relaxed structure and formation energy", "method": {"name": "r²SCAN+rVV10", "program": "dft", "known_error": "On crystals of molecules or chains in our tests, it missed measured formation enthalpies by 0.07 eV per atom and volumes by 3% on average; but in 131 F-rich crystals, r²SCAN+rVV10, mostly without a U, made every volume smaller than the measured one, by 6% on average. Its competing phases and elements may have used any of our builds. Put on one zero, their energies agreed within 0.13 meV per atom in nine of ten, but about one magnetic run in fifty ended in another state."}, "notes": ["A learned potential took the relaxation's first steps, and DFT finished it. No distortion of lower symmetry was looked for, except any that an order of spins or orbitals brings, so the crystal may be unstable against one.", "The hull is built from a list of measured and predicted phases of these elements, in the same method. Most of those were relaxed by a learned potential and then loosely by DFT, which in a few left the potential's cell as it was.", "In our tests the cohesive energies of 22 transition metals missed by 0.4 eV per atom on average, and a compound carries its elements' errors in proportion.", "A label such as F1 counts that element's sites, in the structure's order.", "The formation energy is relative to bcc Mo, grey As, O₂ molecules and F₂ molecules.", "Our list of phases has no other structure of this formula, so none was compared.", "In a wide-gap oxide of Ti, V, Nb, Ta, Mo or W, the gap in r²SCAN+rVV10 is typically 0 to 15% below the measured edge of absorption, by our tests."], "values": {"formation_energy_eV_per_atom": -2.449, "energy_above_hull_meV_per_atom": 0, "cohesive_energy_eV_per_atom": 4.11, "band_gap_eV": 3.98, "gap_is_direct": true, "least_direct_gap_eV": 3.98, "density_g_per_cm3": 3.71, "volume_Å3_per_atom": 13.35, "magnetic_order": "none", "dimensions_of_bonding": 1, "is_polar": false, "nearest_neighbours_Å": {"Mo–O": 1.64, "As–F": 1.71, "Mo–F": 1.8}, "neighbours": {"Mo": "1 O at 1.64 Å and 5 F (3 at 1.80 to 1.82 and 2 at 2.08 to 2.31 Å) [MoOF₅ octahedron, uneven bonds, angles 76 to 103°]", "As": "6 F (4 at 1.71, 1 at 1.77 and 1 at 1.88 Å) [AsF₆ octahedron, uneven bonds]", "O": "1 Mo at 1.64 Å", "F1, F2 and F3": "1 Mo at 1.80 to 1.82 Å", "F4 and F7": "1 As at 1.77 to 1.88 Å and 1 Mo at 2.08 to 2.31 Å (As–F–Mo 150 to 160°)", "F5, F6, F8 and F9": "1 As at 1.71 Å"}, "lowest_mixture_of_other_formulas": [{"formula": "AsF5", "space_group": "P6_3/mmc", "share_of_atoms": 0.5, "formation_energy_eV_per_atom": -2.247, "structure_is_from": "the Materials Project"}, {"formula": "MoOF4", "space_group": "P2_1/c", "share_of_atoms": 0.5, "formation_energy_eV_per_atom": -2.635, "structure_is_from": "the Materials Project"}], "energy_above_that_mixture_meV_per_atom": -8}, "structure": {"cell": {"a": 7.089, "b": 9.907, "c": 11.312, "beta": 126.25}, "sites": [["Mo", "4e", 0.0223, 0.1849, 0.1647], ["As", "4e", 0.3931, 0.0102, 0.6897], ["O", "4e", 0.2434, 0.746, 0.4196], ["F", "4e", 0.0133, 0.5134, 0.2979], ["F", "4e", 0.0325, 0.142, 0.0118], ["F", "4e", 0.173, 0.2507, 0.3496], ["F", "4e", 0.1683, 0.1391, 0.6498], ["F", "4e", 0.1918, 0.6111, 0.1505], ["F", "4e", 0.2826, 0.0179, 0.5089], ["F", "4e", 0.4039, 0.115, 0.2793], ["F", "4e", 0.4182, 0.6385, 0.7718], ["F", "4e", 0.4917, 0.0088, 0.8691]], "relaxed_in": "r²SCAN+rVV10", "before_relaxation": {"source": "a guess, made by putting other elements into another crystal's structure, and relaxing or resizing it with learned potentials", "space_group": "P2_1/c", "cell": {"a": 7.212, "b": 10.19, "c": 11.544, "beta": 125.89}, "sites": [["Mo", "4e", 0.0191, 0.1874, 0.1576], ["As", "4e", 0.3993, 0.0167, 0.6878], ["O", "4e", 0.2395, 0.7497, 0.429], ["F", "4e", 0.0251, 0.5219, 0.3071], ["F", "4e", 0.0413, 0.1419, 0.0132], ["F", "4e", 0.1568, 0.2492, 0.3382], ["F", "4e", 0.1798, 0.145, 0.6509], ["F", "4e", 0.2019, 0.6002, 0.1533], ["F", "4e", 0.2843, 0.0224, 0.5097], ["F", "4e", 0.4019, 0.1051, 0.2818], ["F", "4e", 0.4177, 0.6416, 0.7794], ["F", "4e", 0.4977, 0.0188, 0.8636]]}}, "notes_on_the_results": {"notes": ["Through its 1 O and 5 F, Mo shares corners with 2 As. Through its 6 F, As shares corners with 2 Mo.", "The strongest bonds, judged by their lengths, form chains, and the shortest contact between those is F–F at 2.74 Å.", "The relaxed crystal is itself among the listed phases, one built by analogy with a form of MoSbOF₉.", "No moments survive from a start with parallel spins.", "The band gap is direct, at the zone-boundary point k = (0.5, 0, 0). Here k is in the reciprocal axes of the conventional cell."]}, "run_times": {"relaxation_and_ground_state": ["The learned potential PET-MAD, first guess at the structure, which DFT may not use (48 atoms): 29 s on 4 vCPUs (AMD EPYC).", "r²SCAN+rVV10 single point (48 atoms, 16 k-points, spin-polarised): 20 s on 16 vCPUs (AMD EPYC).", "r²SCAN+rVV10 relaxation, 2 runs (48 atoms): 37 s (72 k-points, 2 steps) and 42 s (16 k-points, 10 steps) on 16 vCPUs (AMD EPYC).", "r²SCAN+rVV10 single point with band energies, 2 runs (48 atoms, 16 k-points): 19 s (bands at 22 k-points) and 41 s (bands at 69 k-points) on 16 vCPUs (AMD EPYC).", "Together these used 44 vCPU-minutes."]}}